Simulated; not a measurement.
{"formula": "KSr3RhO6", "space_group": "R-3c", "property": "band gap and magnetic moments under pressure", "method": {"name": "r²SCAN, from cells of slightly less and more volume with the shape and atoms relaxed, at 0 K", "program": "dft", "known_error": "In our tests of r²SCAN on nine mostly stiff crystals without moments, the gap's dE/d ln V was on average 1.0 eV from the measured one and its dE/dP 7 meV per GPa, though a soft crystal's error per GPa can be many times that, and those tests say nothing of a magnet's slopes."}, "notes": ["The remaining notes are on the crystal's structure and ground state.", "r²SCAN can choose the wrong magnetic order, or give one to a crystal that really has none."], "caution": "The crystal's structure or ground state is in some doubt; see the notes after the results.", "values": {"gap_slope_with_pressure_meV_per_GPa": -17.5, "gap_slope_with_log_volume_eV": 1.48, "least_direct_gap_slope_with_log_volume_eV": 1.63, "log_moment_slope_with_log_volume": 0.29, "hydrostatic_bulk_modulus_GPa": 84.7}, "structure": {"cell": {"a": 9.555, "c": 12.321}, "sites": [["K", "6a", 0, 0, 0.25], ["Sr", "18e", 0.3646, 0, 0.25], ["Rh", "6b", 0, 0, 0], ["O", "36f", 0.0264, 0.1846, 0.409]], "relaxed_in": "r²SCAN", "starting_structure": "a guess, made by putting other elements into another crystal's structure, and relaxing or resizing it with learned potentials"}, "ground_state": {"method": "r²SCAN", "program": "dft", "energy_above_hull_meV_per_atom": 0, "band_gap_eV": 0.2, "magnetic_order": "antiferromagnetic"}, "notes_on_the_results": {"notes": ["With 1% less and more volume (steps of 0.01 in ln V), and the shape and atoms relaxed, in the same magnetic order, the pressure changes by +0.88 and −0.81 GPa, which is a bulk modulus of 84.7 GPa. Each 1% of volume changes a by 0.31% and c by 0.38%.", "The r²SCAN gap changes by −14 meV when squeezed and by +16 meV when stretched, so dE/d ln V is 1.48 eV and dE/dP is −17.5 meV per GPa.", "The least direct gap changes by −15 meV when squeezed and by +17 meV when stretched, so its dE/d ln V is 1.63 eV and its dE/dP is −19.3 meV per GPa.", "The integral of the spin density's size, which is 0.19 μB per atom, changes by −0.28% when squeezed and by +0.29% when stretched, so d ln m/d ln V is 0.29.", "The remaining notes are on the crystal's structure and ground state.", "In its magnetic order, a distortion shifts atoms by up to 0.07 Å, which is averaged out in the structure that is given.", "Without a U, the gap in r²SCAN of a compound with moments on an open d shell can be several times too narrow.", "The ground state leaves out spin–orbit coupling, which is strong on Rh, and can change or remove the moments, and with them the order and any gap."]}, "run_times": {"this_property": ["r²SCAN relaxation in a fixed cell, 9 runs (44 atoms, 60 k-points, spin-polarised): from 34 s (1 step) to 9.2 min (5 steps) on 16 vCPUs, summing to 35 min.", "r²SCAN single point with band energies, 3 runs (44 atoms, 60 k-points, bands at 103 k-points, spin-polarised): 66 s to 4.6 min each on 16 vCPUs, summing to 9.1 min.", "Together these used 12 vCPU-hours."]}}